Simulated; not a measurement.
{"fragment": "N2H4", "formula": "H4N2", "covered_by": "Me-amd*, 4 in the cell, or 2.5 a nm²", "abbreviations": {"Me-amd": "N,N'-dimethylacetamidinate, C4H9N2"}, "face": "Rh(111)", "about": "Part of a network of reactions for the thermal atomic layer deposition of Rh on itself. The slab was cut from the crystal at rev-vdW-DF2's lattice (a = 3.811 Å), and is 6.6 Å thick, with its lowest 50% of atoms held. In rev-vdW-DF2's tests of this slab with Cl, CO and an adatom, a finer k-mesh than the energies' moved an energy of adsorption by up to 0.01 eV (0.6%), a wider cell (where the site was the same) by 0.04 eV (2.1%), and more held layers by 0.06 eV (3.0%), where the percentages are of those energies' mean size. The clean slab has no moment in rev-vdW-DF2, but r²SCAN+rVV10 has a magnetic state that is 3 meV an atom lower, which isn't used.", "method": "Plane-wave PAW DFT in our DFT code. rev-vdW-DF2 made the structures and vibrations, from starts that learned potentials proposed, and r²SCAN+rVV10, optB88-vdW and RPBE are single points on those structures. optB88-vdW is close kin to rev-vdW-DF2, so their agreement shows little. RPBE has no dispersion, so it binds large fragments too weakly, to the slab and to each other. A star marks what is adsorbed. Energies are electronic, with no zero-point energy unless they say so. PET-MAD ran with D3 dispersion. The slab is Rh100, with its lowest 50 atoms held, in a cell of 1.57 nm² by 25 Å, with a dipole correction. Its k-mesh is 2×2 shifted for structures and 3×3 for energies, which are extrapolated from a Gaussian smearing of 0.2 eV. Each energy had a search for lower electronic states. rev-vdW-DF2's also tested for a magnet, and the other methods have spin only where it found one. In a bond or a structure the slab's atoms are marked (s) and the layer's (l), and z is from the slab's highest atom under the layer alone. Atoms count as bonded within 1.22 times the sum of their covalent radii plus 0.1 Å, and hollows of different stacking aren't told apart. Wavenumbers are with the slab held still, so by the reduced mass the stretch of a bond to one of its atoms is too low, by up to about half where that atom is much the lighter. The layer is held still too, so the stretch of a heavy atom's bond to one of its light atoms can be several times too low. The layer's copies are spectators, and whatever the equation names is added to them. Every structure has that same count, which stay whole on the slab but are arranged anew, and its energy is taken against the layer alone, as its own search arranged it, which needn't be the lowest way. What is added can squeeze the spectators into the rest of a small cell, which can cost more than on a wide face at this coverage. Only a metal atom that is added, bare or in a complex, may bond to spectators, and not if one of its ligands is their like. Any other bond to one counts as another species, and so as another step. Whether such a layer would form, or last at a process's temperature, isn't tested here.", "the_layer_alone_in_rev-vdW-DF2": {"copies_by_their_bonds": {"N to 1 Rh (×2)": 4}}, "known_errors": ["Against 9 binding energies of H, O and small molecules on Ru, Rh and Ir, derived from measurements, the mean absolute error was 0.33 eV (29% of the mean size) in rev-vdW-DF2, 0.49 (43%) in r²SCAN+rVV10, 0.33 (29%) in optB88-vdW and 0.29 (25%) in RPBE. In rev-vdW-DF2, all of them were too strong. RPBE's error is mostly that of NH₃ and two alkanes, which it binds too weakly or not at all. In rev-vdW-DF2, 7 differences between them of over 0.2 eV (0.61 on average) were 25% off, and 100% had the right sign. So rev-vdW-DF2 missed our pass mark (0.2 eV and 25%, with differences under 50% off and 85% right in sign). Trends between faces are barely tested. No measured case had a halogen, a precursor or a large ligand, or was on Mo or a compound.", "That check is of clean faces. Among spectators only two values were checked, water's binding among O on Ru and CO's barrier to burning among O on Rh (with 0.44 of a layer, against the measured 0.5), and the mean absolute error was 0.18 eV (20% of the mean size) in rev-vdW-DF2, 0.33 (37%) in r²SCAN+rVV10, 0.18 (21%) in optB88-vdW and 0.27 (30%) in RPBE. These are too few for a pass.", "A lower arrangement may exist. A fragment that is no step's reactant has seldom had such a start.", "Of 161 random states and tops on covered faces, a search twice as long from another seed found one lower by over 0.1 eV for 29 (18%), by 1.12 eV at most, and only a higher one for 25. It found one for 1 of the 2 that had none.", "In 14 random cases with no spin in the narrower cells, VASP's r²SCAN+rVV10 gave the saddles' heights over their two ends within 0.008 eV of this program's on average (1.0% of their mean size), and 0.04 eV at worst."], "search": "The learned potential PET-MAD relaxed 73 starts, and then 32 changes to the lowest. Another learned potential relaxed the lowest again. DFT relaxed 4 of the proposed structures.", "reaction": "N2H4(g) → N2H4*", "its_energy_eV": {"covered": {"rev-vdW-DF2": -1.29, "r²SCAN+rVV10": -1.48, "optB88-vdW": -1.34, "RPBE": -0.15, "range": "1.33 eV, 125% of their mean size (0.19 eV without RPBE)", "signs": "agree"}, "clean": {"rev-vdW-DF2": -1.56, "r²SCAN+rVV10": -1.76, "optB88-vdW": -1.52, "RPBE": -0.6}}, "rise_from_the_clean_face_eV": {"rev-vdW-DF2": 0.28, "r²SCAN+rVV10": 0.28, "optB88-vdW": 0.18, "RPBE": 0.45, "range": "0.27 eV, 91% of their mean size (0.10 eV without RPBE)", "signs": "agree"}, "in_rev-vdW-DF2": {"bonded": "N to 1 Rh", "bonded_on_the_clean_face": "N to 1 Rh (×2)", "bonds_to_the_slab_Å": {"N4–Rh(s)": [2.11]}, "own_bonds_Å": {"N1–H2": 1.04, "N1–H3": 1.03, "N1–N4": 1.45, "N4–H5": 1.03, "N4–H6": 1.03}, "bader_charge_e": 0.17, "bader_charges_e": {"N1": -0.67, "H2": 0.35, "H3": 0.36, "N4": -0.66, "H5": 0.37, "H6": 0.41}, "work_function_eV": {"the_layer_alone": 3.09, "with_it": 3.08}, "wavenumbers_cm-1": "86 112 203 227 296 410 609 901 1064 1094 1168 1409 1550 1586 3200 3231 3288 3342", "to_the_nearest_spectators_Å": ["H6–N(l) 2.05", "H2–N(l) 2.63", "H5–H(l) 2.87"], "structure_Å": "N1 0.00 0.00 2.80; H2 -0.54 0.77 2.36; H3 0.97 0.18 2.48; N4 -0.39 -1.19 2.06; H5 -1.38 -1.36 2.26; H6 0.16 -1.99 2.41; Rh(s) -0.17 -1.27 -0.04; N(l) 1.44 -3.54 2.06; N(l) -0.26 3.36 2.04; H(l) -4.00 -0.67 3.19"}, "notes": ["Some of the clean face's values are from a cell of another width."], "run_times": ["a search for a fragment's layers with the learned potential PET-MAD (220 atoms): 6,507 s on 16 vCPUs (AMD EPYC).", "anneals by molecular dynamics, and relaxations with a learned potential, and not DFT (160 atoms): 91 s on one shared H100.", "relaxations with a learned potential, and not DFT, 2 runs (160 to 166 atoms): 2 s each on one shared H100.", "rev-vdW-DF2 relaxation of a slab in our DFT code, 8 runs (160 to 166 atoms): 235 to 1,231 s each on 16 vCPUs (AMD EPYC, Intel Xeon).", "rev-vdW-DF2 single point on a slab in our DFT code, with a search for lower electronic states, 4 runs (160 to 166 atoms): 145 to 1,994 s each on 16 vCPUs (AMD EPYC, Intel Xeon).", "a search for a fragment's poses with the learned potential PET-MAD (106 atoms): 312 s on 16 vCPUs (AMD EPYC).", "a search for a fragment's poses among spectators with the learned potential PET-MAD (166 atoms): 783 s on 16 vCPUs (AMD EPYC).", "r²SCAN+rVV10 single point on a slab in our DFT code, with a search for lower electronic states, 2 runs (160 to 166 atoms): 426 to 796 s each on 16 vCPUs (AMD EPYC, Intel Xeon).", "optB88-vdW single point on a slab in our DFT code, with a search for lower electronic states, 2 runs (160 to 166 atoms): 123 to 284 s each on 16 vCPUs (AMD EPYC, Intel Xeon).", "RPBE single point on a slab in our DFT code, with a search for lower electronic states, 2 runs (160 to 166 atoms): 175 to 182 s each on 16 vCPUs (AMD EPYC, Intel Xeon).", "rev-vdW-DF2 force constants of an adsorbate by finite differences in our DFT code (166 atoms): 2,348 s on 16 vCPUs (Intel Xeon)."]}